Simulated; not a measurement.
{"formula": "Sr2AuF6", "space_group": "Cmce", "property": "electric field gradients and quadrupole couplings", "method": {"name": "r²SCAN", "program": "dft", "known_error": "These runs use the DFT code's usual PAW data, as the ground state did."}, "notes": ["The gradients are for atoms at rest. Vzz is the tensor's principal value of largest size. A coupling is the size of eQVzz/h, for the isotope's tabulated quadrupole moment Q (Stone, IAEA, INDC(NDS)-0833, 2021). A site's number counts its element's sites in the structure's order.", "Spin–orbit coupling is left out, which can move the gradients at and beside Au. In our tests it moved some heavy elements' by next to nothing, and Bi's in Bi₂Se₃ by over half.", "The gradients are those of the magnetic state, whose order, uneven filling of the orbitals or slight distortion can give a site a gradient or an asymmetry that the structure's symmetry forbids. Where it makes a site's atoms differ, the largest is given. An NQR line leaves out the hyperfine field of that order, which would split it.", "The remaining notes are on the crystal's structure and ground state.", "With spin–orbit coupling a gap in r²SCAN is usually too narrow, so it needn't be nearer the real one than the gap without.", "r²SCAN can choose the wrong magnetic order, or give one to a crystal that really has none."], "caution": "Some of these results are doubtful; see the notes after them.", "values": {"sites": {"Sr": {"Vzz_1e21_V_per_m2": 1.74, "asymmetry": 0.81, "isotope": "87Sr", "quadrupole_coupling_size_MHz": 12.8, "highest_NQR_line_MHz": 2.02}, "Au": {"Vzz_1e21_V_per_m2": 2.07, "asymmetry": 0.58, "Vzz_axis": "at 46° to its shortest bond (to F)", "isotope": "197Au", "quadrupole_coupling_size_MHz": 27.4, "highest_NQR_line_MHz": 14.4}, "F1": {"Vzz_1e21_V_per_m2": 0.56, "asymmetry": 0.81}, "F2": {"Vzz_1e21_V_per_m2": 11.5, "asymmetry": 0.16}}}, "structure": {"cell": {"a": 17.126, "b": 5.802, "c": 5.798}, "sites": [["Sr", "8d", 0.3337, 0, 0], ["Au", "4a", 0, 0, 0], ["F", "8e", 0.25, 0.2428, 0.25], ["F", "16g", 0.0887, 0.1785, 0.821]], "relaxed_in": "r²SCAN", "starting_structure": "a guess, made by putting other elements into another crystal's structure, and relaxing or resizing it with learned potentials"}, "ground_state": {"method": "r²SCAN", "program": "dft", "energy_above_hull_meV_per_atom": 40, "magnetic_order": "antiferromagnetic", "kind_of_order_is_decided_in_this_method": false}, "notes_on_the_results": {"notes": ["By Löwdin's projections in the DFT code, Au's d orbitals hold 9.23 electrons, and dxy + dx²−y² − (dxz + dyz)/2 − dz² is +0.26, with z along the axis of Vzz. These counts move charge from anions to cations, so they compare only between sites with like neighbours, and to about 0.03 electron. A positive imbalance makes Vzz more positive, but uneven p orbitals, which aren't counted, often outweigh it.", "The gradient at Au is less sure than the known error says. Those of linear gold(I) were 11 to 38% too small, and those of square-planar gold(III) up to 1.9 mm/s off, most of all where the measured one is near zero.", "Where the asymmetry is near 1, Vzz's sign and axis say little.", "The remaining notes are on the crystal's structure and ground state.", "The magnetic order is undecided, since the lowest states are too close to rank with confidence.", "Without a U, the gap in r²SCAN of a compound with moments on an open d shell can be several times too narrow."]}, "run_times": {"this_property": ["r²SCAN single point with electric field gradients (18 atoms, 160 k-points, spin-polarised): 82 s on 4 vCPUs (Intel Xeon).", "r²SCAN single point (18 atoms, 160 k-points, spin-polarised): 38 s on 16 vCPUs (AMD EPYC).", "Together these used 16 vCPU-minutes."]}}